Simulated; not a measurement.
{"formula": "Rb2RuCl5F", "space_group": "I4mm", "property": "magnetic ordering temperature, exchange couplings and magnons", "method": {"name": "r²SCAN+rVV10 fit to collinear orders' energies, with a classical Monte Carlo", "program": "The DFT code and UppASD 6.0.2", "known_error": "On insulators in our tests, it came within a quarter of the measured ordering temperature for 8 of 17, and was mostly too high."}, "notes": ["The couplings are from the energies of collinear orders, with the relaxed crystal held. 12 runs were made, in cells of up to 36 atoms. The k-meshes have 18 to 48 points.", "The magnons are from linear spin-wave theory without anisotropy.", "The Curie–Weiss temperature is much rougher than an ordering temperature, and can have the wrong sign where couplings compete.", "A coupling's neighbours are the number of such pairs that an atom of its first site has, on average.", "With the same couplings, quantum spins S would have mean-field and Curie–Weiss temperatures (S + 1)/S times as large as these classical ones.", "The remaining notes are on the crystal's structure and ground state.", "Without a U, the gap in r²SCAN+rVV10 of a compound with moments on an open d shell can be several times too narrow.", "r²SCAN+rVV10 can choose the wrong magnetic order, or give one to a crystal that really has none."], "caution": "The crystal's structure or ground state is in some doubt; see the notes after the results.", "values": {"neel_temperature_K": 20, "mean_field_temperature_K": 26, "curie_weiss_temperature_K": -29, "model_keeps_the_order": true, "magnon_bandwidth_meV": 7.0, "fastest_magnon_speed_km_per_s": 5.0, "slowest_magnon_speed_km_per_s": 3.6, "mean_spins_with_what_they_induce_μB": {"Ru": 2.0}, "chief_couplings": [{"pair": "Ru–Ru", "distance_Å": 6.81, "neighbours": 8, "spins": "opposed", "J_meV": -0.89}, {"pair": "Ru–Ru", "distance_Å": 7.03, "neighbours": 4, "spins": "parallel", "J_meV": -0.09}, {"pair": "Ru–Ru", "distance_Å": 9.3, "neighbours": 2, "spins": "parallel", "J_meV": -0.01}]}, "structure": {"cell": {"a": 7.026, "c": 9.302}, "sites": [["Rb", "4b", 0, 0.5, 0], ["Ru", "2a", 0, 0, 0.2476], ["Cl", "2a", 0, 0, 0.0023], ["Cl", "8c", 0.2368, 0.2368, 0.2505], ["F", "2a", 0, 0, 0.4518]], "relaxed_in": "r²SCAN+rVV10", "starting_structure": "a calculated one from the Alexandria database"}, "ground_state": {"method": "r²SCAN+rVV10", "program": "dft", "energy_above_hull_meV_per_atom": 12, "magnetic_order": "antiferromagnetic"}, "notes_on_the_results": {"notes": ["They are fitted to E = −Σ J e·e over pairs of unit vectors, so a positive J favours parallel spins. There are 3 couplings, out to 9.3 Å, which take in those of longer bonds. The fit misses the energies by 0.01 meV per spin, where those energies span 7.1 meV per spin.", "All of one atom's couplings add up to: Ru +6.69 meV. In such a sum each counts as positive where it favours this order. In the model, parallel spins lie 7.1 meV per spin above this order, with the structure held.", "In the model this order is stable against every small turn, so no spiral, canting or other order lies lower.", "The remaining notes are on the crystal's structure and ground state.", "The ground state leaves out spin–orbit coupling, which is strong on Ru, and can change or remove the moments, and with them the order and any gap."]}, "run_times": {"this_property": ["r²SCAN+rVV10 single point, 2 runs (18 atoms, 36 k-points, spin-polarised): 22 to 27 s each on 4 vCPUs (Intel Xeon).", "r²SCAN+rVV10 single point, 10 runs (spin-polarised): from 9 s (18 atoms, 42 k-points) to 26 s (36 atoms, 18 k-points) on 16 vCPUs, summing to 2.7 min.", "UppASD, classical Heisenberg Monte Carlo temperature scan with the model's ground state and spin waves (2 spins and 14 couplings per cell, supercells of some thousands of spins): 26 s on 16 vCPUs (AMD EPYC).", "Together these used 54 vCPU-minutes."]}}